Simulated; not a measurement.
{"formula": "Ba2HgS3", "space_group": "Pnma", "property": "band gap", "method": {"name": "HSE06, without phonons or spin–orbit coupling, but for the values that name the coupling", "program": "dft", "known_error": "In our tests on 150 semiconductors to which it gave 1 to 4 eV, HSE06 missed the measured gap by 0.3 eV on average, and was up to about 1 eV too narrow in ionic ones."}, "notes": ["The change that spin–orbit coupling makes to the gap is from HSE06 made self-consistent with it."], "values": {"band_gap_eV": 2.37, "gap_type": "direct", "valence_top_at": "Γ", "conduction_bottom_at": "Γ", "least_direct_gap_eV": 2.37, "band_gap_with_spin_orbit_eV": 2.34, "least_direct_gap_with_spin_orbit_eV": 2.34}, "structure": {"cell": {"a": 8.92, "b": 4.35, "c": 17.266}, "sites": [["Ba", "4c", 0.076, 0.25, 0.2149], ["Ba", "4c", 0.2411, 0.25, 0.9602], ["Hg", "4c", 0.1242, 0.25, 0.6329], ["S", "4c", 0.015, 0.25, 0.404], ["S", "4c", 0.189, 0.25, 0.7778], ["S", "4c", 0.3845, 0.25, 0.5717]], "relaxed_in": "r²SCAN+rVV10", "starting_structure": "a calculated one from the Materials Project"}, "ground_state": {"method": "r²SCAN+rVV10", "program": "dft", "energy_above_hull_meV_per_atom": 0, "band_gap_eV": 1.78, "band_gap_with_spin_orbit_eV": 1.76, "magnetic_order": "none"}, "run_times": {"this_property": ["HSE06 single point with band energies (24 atoms, 18 k-points, bands at 6 k-points): 47 s on 32 vCPUs (AMD EPYC).", "HSE06 single point (24 atoms, 8 k-points): 20 s on 16 vCPUs (AMD EPYC).", "HSE06+SOC single point (24 atoms, 8 k-points): 90 s on 32 vCPUs (AMD EPYC).", "Together these used 78 vCPU-minutes."]}}